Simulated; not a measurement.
{"formula": "CaCu2O3", "space_group": "Cmmm", "property": "a calculation that gave no result", "of": {"calculation": "magnetocrystalline anisotropy", "settings": {"functional": "r2SCAN", "self-consistent": false}}, "method": {"name": "magnetocrystalline anisotropy, for the crystal as relaxed in r²SCAN+U (U = 3 eV on Cu)", "program": "dft"}, "notes": ["The remaining notes are on the crystal's structure and ground state.", "In our tests on ten oxides and oxychlorides of divalent Cu, the gap in r²SCAN with a U missed measured ones by 0.4 eV on average, and was from 1.0 too narrow to 0.4 too wide.", "r²SCAN+U can choose the wrong magnetic order, or give one to a crystal that really has none."], "structure": {"cell": {"a": 3.879, "b": 11.436, "c": 3.215}, "sites": [["Ca", "2a", 0, 0, 0], ["Cu", "4j", 0, 0.3336, 0.5], ["O", "2c", 0.5, 0, 0.5], ["O", "4j", 0, 0.1656, 0.5]], "relaxed_in": "r²SCAN+U (U = 3 eV on Cu)", "starting_structure": "a calculated one from the Open Quantum Materials Database"}, "ground_state": {"method": "r²SCAN+U", "program": "dft", "energy_above_hull_meV_per_atom": 39, "magnetic_order": "antiferromagnetic"}, "notes_on_the_results": {"notes": ["The anisotropy is not settled, since second variation couldn't be solved, and self-consistent runs alone aren't made for an order of so low a symmetry. The finest k-mesh has 75 points, with a smearing of 0.05 eV.", "The remaining notes are on the crystal's structure and ground state.", "Another structure of this formula, one from the Materials Project in space group Pmmn, lies 9 meV per atom below the crystal."]}, "run_times": {"this_calculation": ["r²SCAN single point with force-theorem magnetic anisotropy, stopped by an error (12 atoms, 75 k-points, spin-polarised): 16 s on 16 vCPUs (AMD EPYC).", "r²SCAN single point (12 atoms, 75 k-points, spin-polarised): 17 s on 4 vCPUs (AMD EPYC).", "pymatgen, Ewald sums of magnetic dipoles: 1 s on 4 vCPUs (AMD EPYC).", "Together these used 5.5 vCPU-minutes."]}}